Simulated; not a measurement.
{"kind": "the pinning of a ferroelectric domain wall by a point defect", "material": "AlN", "phase": "wurtzite (P6₃mc), whose non-polar parent has flat hexagonal layers. That phase is assumed, and needn't be the stable one, nor switch in practice", "condition": "on its own relaxed lattice", "wall": "180° wall on (10-10), the zigzag inversion boundary IDB*", "defect": "Y in place of Al, neutral", "site": "at (0.333, 0.667, 0) of the non-polar parent's cell", "method": "Plane-wave PAW DFT at 0 K, with no applied field and no zero-point energy, in our DFT code, whose builds are named with the runs below. The main method is r²SCAN+rVV10, on whose forces the structures were relaxed. The periodic cell has 216 sites and two walls, and is 24 Å long. Its vectors are held at the clean cell's, midway through a step. The defect repeats every 9.3 Å along the wall, one to 93 Å², and every energy is for that area. One wall was put at 4 places, 2.7 Å apart. At each, the defect began on its own site, wherever the switching had carried that, and its diffusion wasn't searched. Deep in a domain the defect lies 7.2 Å or more from either wall. Each time DFT relaxed it, the learned potential PET-MAD then relaxed 11 shaken copies, and DFT tried the lowest other forms that it found, and those from the wall's other places, if any. A wall's stated distance leaves out any slide or lean of under a fifth of a step. At its lowest place, the host's moves and any empty site count from a clean cell whose wall lies only about there, which can shift them by 0.1 Å or more. A climbing elastic band joins each place to the next. It began on the clean wall's path, and on another too where PET-MAD found a lower one from other orders of the moving rows. The wall was held flat, so that all the rows of atoms in one plane reverse together, and PET-MAD proposed the band's steps. A wall that moves row by row meets lower barriers. The values in r²SCAN, PBEsol, LDA and HSE06 are single points on the main method's structures, stretched to each one's own lattice, which tend to agree better than separate relaxations would. Our DFT code's energies are on a shifted 2×2×1 k-mesh, at a cutoff of 540 eV (510 in HSE06). Its search for lower electronic states was on for each of those points, which were closed shells, without spin.", "numerical_checks": "For 55 cases in AlN, GaN and ZnO, a cell of 1.5 or 2 times the area, with longer columns, changed 54 bindings by 0.012 eV on average (7% of their mean size, and 0.15 eV at most, though some under 0.04 eV rose by half or more), and one by 0.22 eV, or 46% (GaN's N vacancy with a charge of +3, which took another form in the wider cell). But the barrier through the defect, less the clean wall's, fell in 46 of the 47 that have one, on average by about 100% of its mean size, and in nine enough to change its sign. For three defects in PbTiO₃, at 2.25 times the area, those two changes were 27% and 87%. For six at HfO₂'s Pbca wall, at twice the area, they were 7% and 104%, and for a charged vacancy the second changed sign. At another of HfO₂'s (010) walls three bindings fell by 8 to 38%, most for a charged vacancy that had held the wall partway through a step. So barriers, and such bindings, hold only for the cell that is named. Other walls of fluorites, and the niobates, hadn't been compared so. In 16 cases VASP's bindings on the same structures differed by 4% on average. Three times as many shaken copies changed none of 15 defects in AlN, HfO₂ and PbTiO₃ by over 1 meV, but shakes can miss a lower form altogether. Only fluorites can have had such starts, and the method says if they did. ", "series": ["The 180° wall on (10-10), the zigzag inversion boundary IDB*, in AlN, on its own relaxed lattice, with a defect at (0.333, 0.667, 0) of the non-polar parent's cell, in a supercell of 216 sites, changing the defect", "The 180° wall on (10-10), the zigzag inversion boundary IDB*, in AlN, with Y in place of Al, neutral, at (0.333, 0.667, 0) of the non-polar parent's cell, changing the biaxial strain", "The 180° wall on (10-10), the zigzag inversion boundary IDB*, in AlN, with Y in place of Al, neutral, at (0.333, 0.667, 0) of the non-polar parent's cell, changing the cell's width"], "lab_check": "No measured barrier or binding energy was found, nor any directly measured wall energy, so those are unchecked. The main method met five of six marks on walls' structure and gap, which were set beforehand. At GaN's (10-10) wall one domain's Ga layers lie 7.5 pm along c from the other's N layers, against a measured 8 ± 1 (7% less), and the wall expands by 4.7 pm, against 0 ± 4, which is the miss (1.7% of the planes' spacing; Labat et al., doi:10.1021/acsnano.5b03857). That plane is lower than (11-20), as is seen. The gap there is unchanged within 0.4%, where luminescence suggests a fall of 0.55% (arXiv:1607.04036). That met its mark only barely, so small changes of a gap shouldn't be trusted. In GaN with 31% Sc, the steps between facing columns are 2% larger for the metals, and 15% smaller for N, than those imaged in a film that its authors modelled at that share (arXiv:2312.08645).", "frame": "The wall lies in the xy plane, with the domain A above it and B below, and a step moves it upwards, so that B grows. From the non-polar parent, A's cations are shifted against its anions towards +x, and B's towards −x, and at a 90° wall both towards +z as well. A row is a line of atoms along x.", "meanings": "The binding energy is how far the lowest of the wall's places lies below the defect deep in the domain that it prefers. It's about zero or negative for a defect that repels the wall. The highest climb is the largest rise from any place to a later one as the wall passes, where steps beyond those calculated are taken to have the clean barrier.", "binding_energy_eV": {"r²SCAN+rVV10": 0.06, "r²SCAN": 0.052, "PBEsol": 0.077, "LDA": 0.081, "HSE06": 0.073}, "energy_deep_in_B_less_that_deep_in_A_eV": {"r²SCAN+rVV10": 0.0, "r²SCAN": 0.0, "PBEsol": 0.0, "LDA": 0.0, "HSE06": 0.0}, "clean_wall's_barrier_eV": {"r²SCAN+rVV10": 3.109, "r²SCAN": 3.11, "PBEsol": 2.868, "LDA": 2.976, "HSE06": 3.071}, "barrier_of_the_step_through_the_defect_upwards_and_downwards_eV": {"r²SCAN+rVV10": [3.4, 3.25], "r²SCAN": [3.404, 3.264], "PBEsol": [3.11, 2.966], "LDA": [3.225, 3.073], "HSE06": [3.358, 3.208]}, "highest_climb_to_pass_the_defect_upwards_and_downwards_eV": {"r²SCAN+rVV10": [3.4, 3.339], "r²SCAN": [3.404, 3.351], "PBEsol": [3.11, 3.033], "LDA": [3.225, 3.145], "HSE06": [3.358, 3.285]}, "agreement": "The methods agree on the sign of the defect's binding energy to the wall, and span 36% of the largest value. The methods agree on the sign of the barrier of the step through the defect, as the mean of its two directions, less the clean wall's, and span 24% of the largest value. The methods agree on the sign of the highest climb to pass the defect, in the harder direction, less the clean wall's barrier, and span 17% of the largest value.", "as_the_wall_passes": {"states": ["defect deep in A", "wall 3.6 Å below the defect", "top of band 1", "wall 0.9 Å below the defect", "top of band 2", "wall 1.8 Å above the defect", "top of band 3", "wall 4.5 Å above the defect", "defect deep in B"], "energies_eV": {"r²SCAN+rVV10": [0.0, -0.032, 3.118, -0.06, 3.339, 0.089, 3.133, 0.005, 0.0], "r²SCAN": [0.0, -0.033, 3.12, -0.052, 3.351, 0.087, 3.132, 0.005, 0.0], "PBEsol": [0.0, -0.024, 2.857, -0.077, 3.033, 0.067, 2.893, 0.004, 0.0], "LDA": [0.0, -0.026, 2.965, -0.081, 3.145, 0.072, 3.002, 0.004, 0.0], "HSE06": [0.0, -0.028, 3.064, -0.073, 3.285, 0.077, 3.094, 0.004, 0.0]}}, "in_r²SCAN+rVV10": {"clean_wall_energy_mJ_per_m2": 257, "single_domain": {"lattice_Å": {"a": 3.104, "c": 4.973}, "change_of_polarisation_as_the_wall_passes_by_Berry_phases_µC_per_cm2": 269.7}, "deep_in_A": {"Y in place of Al": {"distances_to_the_nearest_counter_ions_Å": [2.15, 2.15, 2.16, 2.2, 2.93], "Bader_charge": 1.96}, "furthest_move_of_a_host_atom": "N, by 0.31 Å"}, "deep_in_B": {"Y in place of Al": {"distances_to_the_nearest_counter_ions_Å": [2.15, 2.15, 2.16, 2.2, 2.93], "Bader_charge": 1.96}, "furthest_move_of_a_host_atom": "N, by 0.31 Å"}, "at_the_lowest_of_the_wall's_places": {"Y in place of Al": {"distances_to_the_nearest_counter_ions_Å": [2.14, 2.14, 2.16, 2.28, 2.7], "Bader_charge": 1.97}, "furthest_move_of_a_host_atom": "N, by 0.33 Å"}}, "from_the_last_filled_level_to_the_first_empty_one_on_the_k-mesh_deep_in_A_deep_in_B_and_at_the_lowest_place_eV": {"r²SCAN+rVV10": [5.38, 5.38, 5.0], "HSE06": [6.19, 6.19, 5.86], "with_the_walls_and_no_defect": {"r²SCAN+rVV10": 5.5, "HSE06": 6.26}}, "structure_in_r²SCAN+rVV10": {"about": "The atoms within 3.9 Å of the defect at the lowest of the wall's places, in Å from it.", "atoms": ["Y 0.000 0.000 0.000", "N -0.443 -1.793 1.081", "N -0.443 1.793 1.081", "N 0.236 0.000 -2.144", "N 2.280 0.000 -0.027", "N -2.700 0.000 0.056", "Al 2.119 0.000 -1.907", "Al -2.294 -1.632 0.982", "Al -2.294 1.632 0.982", "Al 0.250 3.149 0.067", "Al 0.250 -3.149 0.067", "Al 0.245 -1.600 2.780", "Al 0.245 1.601 2.780", "Al -0.415 1.580 -2.801", "Al -0.415 -1.581 -2.801", "Al 2.765 1.545 0.897", "Al 2.765 -1.545 0.897", "Al -2.885 0.000 -1.856", "N 0.154 3.090 -1.831", "N 0.154 -3.091 -1.831", "N -0.343 0.000 3.614", "N 2.147 1.553 2.704", "N 2.147 -1.553 2.704", "N 2.172 3.102 0.040", "N 2.172 -3.102 0.040", "N -2.307 1.560 -2.717", "N -2.307 -1.561 -2.717"]}, "run_times": ["r²SCAN+rVV10 relaxation of the unit cell in our DFT code, with starts or steps proposed by the learned potential PET-MAD, and its Berry phases (4 atoms): 26 s on 8 vCPUs (AMD EPYC).", "r²SCAN+rVV10 relaxations and elastic bands of a clean wall in our DFT code, with starts or steps proposed by the learned potential PET-MAD (36 atoms): 259 s on 8 vCPUs (AMD EPYC).", "r²SCAN+rVV10 single points in our DFT code, with a search for lower electronic states, 3 runs (36 to 216 atoms): 39 to 1,216 s each on 8 vCPUs (AMD EPYC).", "r²SCAN+rVV10 relaxations and elastic bands of the clean wall in the defect's cell, in our DFT code, with starts or steps proposed by the learned potential PET-MAD (216 atoms): 1,138 s on 16 vCPUs (AMD EPYC).", "r²SCAN+rVV10 relaxations of the defect with the wall at one place, in our DFT code, with starts or steps proposed by the learned potential PET-MAD, 6 runs (216 atoms): 120 to 174 s each on 8 vCPUs (AMD EPYC).", "r²SCAN+rVV10 relaxations in our DFT code, where the defect's forms at the wall's places differed, from each other's: 5 s on 8 vCPUs (AMD EPYC).", "r²SCAN+rVV10 elastic bands of one step of the wall, in our DFT code, with starts or steps proposed by the learned potential PET-MAD, 3 runs (216 atoms): 882 to 1,057 s each on 8 vCPUs (AMD EPYC).", "r²SCAN relaxation of the unit cell in our DFT code, with starts or steps proposed by the learned potential PET-MAD, and its Berry phases (4 atoms): 22 s on 8 vCPUs (AMD EPYC).", "r²SCAN single points in our DFT code, with a search for lower electronic states, 2 runs (216 atoms): 166 to 820 s each on 8 vCPUs (AMD EPYC).", "PBEsol relaxation of the unit cell in our DFT code, with starts or steps proposed by the learned potential PET-MAD, and its Berry phases (4 atoms): 20 s on 8 vCPUs (AMD EPYC).", "PBEsol single points in our DFT code, with a search for lower electronic states, 2 runs (216 atoms): 149 to 247 s each on 8 vCPUs (AMD EPYC).", "LDA relaxation of the unit cell in our DFT code, with starts or steps proposed by the learned potential PET-MAD, and its Berry phases (4 atoms): 17 s on 8 vCPUs (AMD EPYC).", "LDA single points in our DFT code, with a search for lower electronic states, 2 runs (216 atoms): 111 to 215 s each on 8 vCPUs (AMD EPYC).", "HSE06 relaxation of the unit cell in our DFT code, with starts or steps proposed by the learned potential PET-MAD (4 atoms): 19 s on 8 vCPUs (AMD EPYC).", "HSE06 single points in our DFT code, with a search for lower electronic states, 2 runs (216 atoms): 57 to 112 s each on one H200."]}